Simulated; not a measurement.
{"material": "amorphous CaO on monolayer WSe₂", "family": "amorphous insulators on monolayer channels", "design": {"channel": "WSe2", "host": "Ca", "guest": null, "share": 0.5, "nitrogen": 0}, "what": "one periodic stack of partly crystallised CaO and monolayer WSe₂, with two interfaces", "formula": "Ca66W12H8O70Se24", "method": "A stack is periodic, with one perfect trigonal prismatic sheet of 12 formula units between the two faces of a film of the insulator. The film was melted and quenched alone by the learned potential PET-MAD, with every mass set to 25 u, and four hydrogens on each face, which extra anions balance (two H₂O in an oxide). Restraints kept it within 21 Å, the anions apart, and each hydrogen on an anion near its face. That potential, with D3's dispersion, laid the sheet on the film and set the stack's height. Then r²SCAN+rVV10 relaxed its atoms for up to about eight steps at Γ, and r²SCAN at one other k-point lined up the sheet and the film's middle by the potentials at their atoms. The insulator's edges are medians over 6 cells of the glass alone, which PET-MAD quenched and r²SCAN relaxed. They are from PBE0 with 1/ε∞ of exact exchange, in one snapshot of PET-MAD's zero-point and 300 K vibrations. The sheet is cut from the 2H crystal, as r²SCAN+rVV10 relaxes that. Its edges are the free sheet's in HSE06, each moved as spin–orbit coupling moves r²SCAN's. The code is our DFT code, but for the crystal, the spin–orbit shifts and the glass's ε∞, which are VASP's.", "check_against_measurements": {"summary": "This method failed its check, against 20 barriers for holes by photoemission on MoS₂ and WS₂ of one or more layers. A change of insulator was 1.31 eV off (root mean square), where 0.5 was allowed and predicting no change gives 1.28. The values were 1.0 eV off, and the worst, one each of TiO₂ and ZnO, 2.5 eV. Three changes of channel on silica were 0.95 eV off, against 0.57. Six conduction edges by internal photoemission were from 0.4 eV too low to 1.4 eV too high. These figures are from before hydrogen was tethered to the anions in the melt. The channel's gap, which the barrier for electrons subtracts, is unchecked, as are the density, the permittivity and the bonds.", "properties": {}}, "caveats": ["The barriers rest on the dipoles of the film's faces, which the potential and the assumed amount of hydrogen set, and the standard errors leave that out. The potential feels no long-range field, and nothing keeps a film unpolarised. So a stack's barriers are for the film's middle, between faces whose own can differ by 2 eV. An insulator that is grown on a sheet may meet it quite differently, and its screening of the sheet's gap isn't included.", "A stack has a gap if r²SCAN gives it over 0.3 eV at its one k-point. The others are averaged in, and the mean is unsound if they are the majority.", "By our own rule, a cell is partly crystallised if its cations' strongest Bragg peak is over half a perfect crystal's. Glassy ones have 0.15 to 0.4 of it, and some lie between.", "The hybrid's gaps of these glasses can miss those of real films by about 2 eV either way. Silica's is 9.9 eV against a measured 8.9 (Afanas'ev and Stesmans, 2000).", "The quick quench leaves defects in some films, such as molecules of water, or silicon with under four anions."], "caution": "Some of these results are doubtful; see the notes after them.", "this_stack": {"electron_barrier_ev": 1.975, "hole_barrier_ev": 1.03, "r2scan_gap_at_one_k_point_ev": 1.474}, "mean_of_all_stacks": {"electron_barrier_ev": 2.471, "hole_barrier_ev": 0.534, "percent_with_a_gap": 81.25}, "partly_crystallised": true, "strongest_bragg_peak_of_the_cations": 0.835, "closest_pair_across_without_hydrogen": {"atoms": "Se–O", "angstrom": 2.62}, "hydrogens_on_no_anion": 0, "oxygens_with_two_or_more_hydrogens": 0, "quench_ps": 15.6, "structure_from_learned_potential": {"lattice_angstrom": [[11.424, 0.0, 0.0], [-5.712, 9.894, 0.0], [0.0, 0.0, 25.793]], "sites_fractional": [["W", 0.1747, 0.6863, 0.0389], ["Se", 0.8415, 0.3534, 0.9748], ["Se", 0.8387, 0.3521, 0.1033], ["W", 0.3405, 0.0204, 0.0387], ["Se", 0.0078, 0.6879, 0.975], ["Se", 0.0089, 0.6856, 0.1034], ["W", 0.1733, 0.1873, 0.0403], ["Se", 0.8381, 0.8507, 0.9775], ["Se", 0.8418, 0.854, 0.105], ["W", 0.3405, 0.5209, 0.0408], ["Se", 0.0069, 0.1865, 0.976], ["Se", 0.0073, 0.1885, 0.1047], ["W", 0.5067, 0.8528, 0.0398], ["Se", 0.1752, 0.5187, 0.9749], ["Se", 0.1727, 0.5209, 0.1043], ["W", 0.5086, 0.3538, 0.0399], ["Se", 0.1714, 0.0205, 0.9756], ["Se", 0.1753, 0.0205, 0.1041], ["W", 0.6731, 0.6855, 0.0421], ["Se", 0.3412, 0.3548, 0.9764], ["Se", 0.3416, 0.3535, 0.1043], ["W", 0.841, 0.0203, 0.0406], ["Se", 0.5089, 0.6855, 0.9766], ["Se", 0.5057, 0.6877, 0.1056], ["W", 0.6732, 0.1865, 0.0385], ["Se", 0.3415, 0.853, 0.9746], ["Se", 0.3397, 0.8545, 0.1034], ["W", 0.8412, 0.5198, 0.0392], ["Se", 0.5067, 0.1878, 0.9746], ["Se", 0.5072, 0.1855, 0.1034], ["W", 0.0074, 0.8532, 0.0403], ["Se", 0.6745, 0.5228, 0.9759], ["Se", 0.6753, 0.5178, 0.1049], ["W", 0.0075, 0.3541, 0.0397], ["Se", 0.6753, 0.0182, 0.9754], ["Se", 0.6725, 0.0215, 0.1038], ["O", 0.3742, 0.6246, 0.4929], ["Ca", 0.8829, 0.1599, 0.2301], ["O", 0.0099, 0.0565, 0.228], ["O", 0.5897, 0.0758, 0.8474], ["O", 0.9126, 0.5227, 0.8528], ["O", 0.4069, 0.8549, 0.7594], ["Ca", 0.6001, 0.5867, 0.3187], ["Ca", 0.1352, 0.3922, 0.6695], ["Ca", 0.2832, 0.2829, 0.7575], ["O", 0.7184, 0.9607, 0.4026], ["O", 0.2878, 0.2815, 0.4883], ["Ca", 0.9461, 0.6938, 0.3169], ["Ca", 0.6257, 0.4011, 0.758], ["Ca", 0.2485, 0.9628, 0.5793], ["Ca", 0.6337, 0.7308, 0.7608], ["Ca", 0.4905, 0.5, 0.4901], ["O", 0.1327, 0.3829, 0.759], ["O", 0.2751, 0.9587, 0.8451], ["O", 0.2768, 0.2775, 0.8475], ["Ca", 0.8501, 0.3555, 0.3166], ["Ca", 0.9778, 0.4971, 0.5791], ["O", 0.9909, 0.5033, 0.4908], ["Ca", 0.4148, 0.8696, 0.848], ["Ca", 0.4435, 0.1784, 0.8484], ["Ca", 0.9194, 0.1684, 0.3994], ["Ca", 0.0856, 0.5441, 0.2262], ["O", 0.1416, 0.4071, 0.5792], ["O", 0.5745, 0.7408, 0.6767], ["O", 0.1653, 0.9069, 0.3219], ["Ca", 0.3524, 0.8268, 0.4914], ["O", 0.0805, 0.0576, 0.5792], ["O", 0.7849, 0.2891, 0.5782], ["O", 0.9327, 0.1843, 0.6702], ["Ca", 0.7592, 0.9509, 0.6702], ["Ca", 0.0663, 0.5696, 0.4071], ["O", 0.5631, 0.0434, 0.4885], ["O", 0.9403, 0.2094, 0.3145], ["O", 0.7692, 0.309, 0.7584], ["O", 0.2342, 0.9601, 0.4921], ["Ca", 0.4874, 0.96, 0.2247], ["O", 0.7442, 0.9721, 0.5804], ["O", 0.4358, 0.1823, 0.7582], ["Ca", 0.7619, 0.2967, 0.8502], ["O", 0.9153, 0.6858, 0.2265], ["Ca", 0.1653, 0.898, 0.4085], ["Ca", 0.861, 0.8392, 0.5802], ["O", 0.1719, 0.4197, 0.4019], ["O", 0.7633, 0.6294, 0.7581], ["Ca", 0.3594, 0.6199, 0.5817], ["O", 0.5891, 0.0747, 0.6686], ["Ca", 0.1232, 0.365, 0.852], ["O", 0.3597, 0.8329, 0.583], ["Ca", 0.6383, 0.3905, 0.3968], ["O", 0.208, 0.4299, 0.2308], ["Ca", 0.9376, 0.179, 0.5799], ["Ca", 0.2955, 0.2817, 0.3972], ["O", 0.9546, 0.7034, 0.4075], ["O", 0.3983, 0.6526, 0.8547], ["O", 0.9102, 0.2259, 0.8402], ["Ca", 0.1462, 0.4036, 0.4898], ["O", 0.4391, 0.1778, 0.5775], ["Ca", 0.7808, 0.6223, 0.8509], ["Ca", 0.3802, 0.6202, 0.4018], ["O", 0.8039, 0.8043, 0.3166], ["Ca", 0.5882, 0.0619, 0.5789], ["O", 0.4537, 0.508, 0.7621], ["Ca", 0.8286, 0.6157, 0.671], ["Ca", 0.985, 0.4956, 0.7647], ["O", 0.2752, 0.7613, 0.4077], ["O", 0.0627, 0.5576, 0.3161], ["Ca", 0.6078, 0.0734, 0.7581], ["Ca", 0.4617, 0.4824, 0.851], ["Ca", 0.9506, 0.8341, 0.7571], ["Ca", 0.7935, 0.2957, 0.4868], ["O", 0.0958, 0.0656, 0.7599], ["O", 0.3042, 0.7482, 0.2299], ["Ca", 0.7879, 0.2868, 0.67], ["O", 0.6076, 0.397, 0.847], ["Ca", 0.5753, 0.0671, 0.397], ["Ca", 0.4293, 0.1665, 0.4867], ["Ca", 0.3696, 0.1094, 0.3096], ["O", 0.2478, 0.2345, 0.3108], ["Ca", 0.0979, 0.0556, 0.6683], ["Ca", 0.7307, 0.4613, 0.2274], ["O", 0.4403, 0.18, 0.3967], ["Ca", 0.077, 0.0589, 0.4904], ["O", 0.8613, 0.3622, 0.2299], ["O", 0.6564, 0.7341, 0.8532], ["O", 0.502, 0.4975, 0.3998], ["Ca", 0.4456, 0.1791, 0.6679], ["Ca", 0.4866, 0.5118, 0.6692], ["Ca", 0.273, 0.9569, 0.7552], ["O", 0.0837, 0.7342, 0.7535], ["Ca", 0.8461, 0.8428, 0.4043], ["O", 0.847, 0.8366, 0.4925], ["Ca", 0.7611, 0.0048, 0.8532], ["O", 0.6078, 0.6139, 0.228], ["O", 0.734, 0.4823, 0.3161], ["O", 0.4931, 0.3421, 0.2215], ["O", 0.9351, 0.0064, 0.8896], ["O", 0.6284, 0.4099, 0.6668], ["O", 0.1569, 0.5774, 0.8356], ["Ca", 0.0482, 0.0342, 0.312], ["Ca", 0.8725, 0.6329, 0.4899], ["O", 0.744, 0.97, 0.7631], ["O", 0.2757, 0.619, 0.6735], ["O", 0.4773, 0.4942, 0.5793], ["O", 0.8969, 0.8511, 0.6691], ["Ca", 0.9503, 0.1657, 0.7595], ["Ca", 0.4056, 0.6281, 0.2321], ["Ca", 0.8113, 0.8389, 0.2273], ["O", 0.862, 0.6254, 0.5804], ["Ca", 0.1245, 0.0479, 0.8497], ["Ca", 0.2384, 0.2428, 0.2229], ["Ca", 0.1021, 0.7444, 0.8457], ["O", 0.9636, 0.8209, 0.8433], ["Ca", 0.3095, 0.6072, 0.7641], ["O", 0.2836, 0.2891, 0.6675], ["Ca", 0.7283, 0.9606, 0.4918], ["Ca", 0.1503, 0.7205, 0.6744], ["O", 0.769, 0.2759, 0.3993], ["O", 0.9672, 0.5107, 0.6699], ["O", 0.6565, 0.419, 0.4873], ["O", 0.6861, 0.9495, 0.2336], ["Ca", 0.2873, 0.2831, 0.5788], ["O", 0.2399, 0.96, 0.6674], ["O", 0.0483, 0.0442, 0.4031], ["O", 0.3513, 0.0674, 0.2208], ["O", 0.9329, 0.1809, 0.4899], ["Ca", 0.2859, 0.782, 0.3161], ["O", 0.4943, 0.9907, 0.3134], ["Ca", 0.6434, 0.8969, 0.3181], ["Ca", 0.4484, 0.8384, 0.6716], ["O", 0.455, 0.6796, 0.3182], ["Ca", 0.6391, 0.4078, 0.5775], ["Ca", 0.1535, 0.3829, 0.3145], ["H", 0.9858, 0.7376, 0.202], ["H", 0.4639, 0.2535, 0.2069], ["H", 0.5589, 0.5245, 0.2121], ["H", 0.2676, 0.9863, 0.2129], ["H", 0.9182, 0.9156, 0.8789], ["H", 0.9991, 0.5231, 0.8579], ["H", 0.2971, 0.6207, 0.8555], ["H", 0.5704, 0.7224, 0.8651]]}, "structure_after_r2scan": {"lattice_angstrom": [[11.424, 0.0, 0.0], [-5.712, 9.894, 0.0], [0.0, 0.0, 25.793]], "sites_fractional": [["W", 0.1782, 0.6954, 0.0393], ["Se", 0.8449, 0.3623, 0.9745], ["Se", 0.8422, 0.3608, 0.1041], ["W", 0.3438, 0.0293, 0.0391], ["Se", 0.0111, 0.697, 0.975], ["Se", 0.0119, 0.6939, 0.1042], ["W", 0.1762, 0.1955, 0.0406], ["Se", 0.8403, 0.8584, 0.9777], ["Se", 0.8452, 0.8626, 0.1064], ["W", 0.3435, 0.5292, 0.0415], ["Se", 0.0095, 0.1942, 0.9755], ["Se", 0.0109, 0.197, 0.1059], ["W", 0.5107, 0.8617, 0.0405], ["Se", 0.1785, 0.5275, 0.9752], ["Se", 0.1754, 0.5293, 0.1052], ["W", 0.5111, 0.3616, 0.0403], ["Se", 0.1748, 0.0289, 0.9753], ["Se", 0.1786, 0.0291, 0.1051], ["W", 0.676, 0.6937, 0.0431], ["Se", 0.344, 0.3636, 0.9762], ["Se", 0.3448, 0.3619, 0.1053], ["W", 0.8449, 0.0286, 0.0412], ["Se", 0.5119, 0.694, 0.9771], ["Se", 0.5087, 0.6963, 0.1069], ["W", 0.6771, 0.1952, 0.0386], ["Se", 0.3455, 0.8621, 0.9747], ["Se", 0.3434, 0.8635, 0.1043], ["W", 0.8442, 0.5284, 0.0395], ["Se", 0.5101, 0.1964, 0.9743], ["Se", 0.511, 0.194, 0.1041], ["W", 0.0105, 0.8621, 0.0408], ["Se", 0.6769, 0.5312, 0.976], ["Se", 0.678, 0.5252, 0.1057], ["W", 0.0105, 0.3618, 0.0401], ["Se", 0.6791, 0.0267, 0.9754], ["Se", 0.6768, 0.0308, 0.1049], ["O", 0.372, 0.6219, 0.4922], ["Ca", 0.8821, 0.1571, 0.2301], ["O", 0.0093, 0.0536, 0.2262], ["O", 0.59, 0.0718, 0.8486], ["O", 0.9109, 0.5211, 0.8534], ["O", 0.4074, 0.8537, 0.7597], ["Ca", 0.5999, 0.5854, 0.3187], ["Ca", 0.1341, 0.3901, 0.6692], ["Ca", 0.283, 0.2808, 0.7574], ["O", 0.7177, 0.9581, 0.402], ["O", 0.2875, 0.2792, 0.4879], ["Ca", 0.9452, 0.6912, 0.3168], ["Ca", 0.6259, 0.3991, 0.7579], ["Ca", 0.2498, 0.9624, 0.5791], ["Ca", 0.6325, 0.7293, 0.7611], ["Ca", 0.4885, 0.4971, 0.4899], ["O", 0.1315, 0.3826, 0.7593], ["O", 0.2732, 0.9572, 0.8456], ["O", 0.276, 0.2765, 0.8486], ["Ca", 0.8492, 0.3523, 0.3164], ["Ca", 0.9754, 0.4936, 0.5787], ["O", 0.9896, 0.5, 0.4904], ["Ca", 0.412, 0.8657, 0.8475], ["Ca", 0.4429, 0.1763, 0.8478], ["Ca", 0.9195, 0.1664, 0.3993], ["Ca", 0.0844, 0.5412, 0.2267], ["O", 0.1405, 0.4039, 0.579], ["O", 0.5736, 0.7395, 0.678], ["O", 0.1639, 0.9034, 0.321], ["Ca", 0.3531, 0.8258, 0.491], ["O", 0.0794, 0.0567, 0.5791], ["O", 0.7834, 0.2864, 0.5781], ["O", 0.9314, 0.1828, 0.6702], ["Ca", 0.759, 0.9487, 0.6699], ["Ca", 0.0648, 0.5667, 0.4071], ["O", 0.5631, 0.0425, 0.4881], ["O", 0.9395, 0.2054, 0.3136], ["O", 0.7691, 0.306, 0.7588], ["O", 0.2338, 0.9589, 0.4917], ["Ca", 0.4859, 0.9571, 0.2255], ["O", 0.7439, 0.9702, 0.5803], ["O", 0.4346, 0.1814, 0.7587], ["Ca", 0.7624, 0.2942, 0.8491], ["O", 0.9134, 0.6821, 0.2252], ["Ca", 0.165, 0.8959, 0.4083], ["Ca", 0.8641, 0.8389, 0.5798], ["O", 0.1707, 0.4161, 0.4011], ["O", 0.7621, 0.628, 0.7588], ["Ca", 0.3547, 0.6157, 0.581], ["O", 0.5885, 0.0725, 0.6689], ["Ca", 0.1248, 0.3676, 0.8499], ["O", 0.3586, 0.8307, 0.5827], ["Ca", 0.6371, 0.3876, 0.3967], ["O", 0.2068, 0.4268, 0.2296], ["Ca", 0.9376, 0.1766, 0.5796], ["Ca", 0.2935, 0.2781, 0.3971], ["O", 0.9537, 0.7005, 0.4069], ["O", 0.3956, 0.6474, 0.8566], ["O", 0.9113, 0.2234, 0.8413], ["Ca", 0.144, 0.4001, 0.4895], ["O", 0.4385, 0.1767, 0.5776], ["Ca", 0.7797, 0.6208, 0.8497], ["Ca", 0.3788, 0.6176, 0.4017], ["O", 0.8041, 0.803, 0.3158], ["Ca", 0.5886, 0.0603, 0.5788], ["O", 0.4526, 0.5061, 0.7627], ["Ca", 0.8274, 0.6137, 0.6708], ["Ca", 0.9844, 0.4951, 0.7636], ["O", 0.2741, 0.759, 0.4071], ["O", 0.0618, 0.554, 0.3153], ["Ca", 0.6079, 0.0695, 0.7581], ["Ca", 0.4616, 0.481, 0.8504], ["Ca", 0.9483, 0.8345, 0.7567], ["Ca", 0.7919, 0.2924, 0.4867], ["O", 0.0937, 0.0657, 0.7604], ["O", 0.3033, 0.7452, 0.2286], ["Ca", 0.7872, 0.2841, 0.6697], ["O", 0.6067, 0.3951, 0.8479], ["Ca", 0.5749, 0.0648, 0.3971], ["Ca", 0.4294, 0.1653, 0.4866], ["Ca", 0.3673, 0.1051, 0.31], ["O", 0.2462, 0.2312, 0.3101], ["Ca", 0.0979, 0.0545, 0.6681], ["Ca", 0.7288, 0.4594, 0.2281], ["O", 0.439, 0.177, 0.3959], ["Ca", 0.0777, 0.0568, 0.4903], ["O", 0.8597, 0.3586, 0.2286], ["O", 0.6558, 0.7338, 0.8548], ["O", 0.5016, 0.4955, 0.3991], ["Ca", 0.4458, 0.1773, 0.6678], ["Ca", 0.4852, 0.5102, 0.669], ["Ca", 0.273, 0.9555, 0.7547], ["O", 0.0814, 0.735, 0.7528], ["Ca", 0.8462, 0.8407, 0.4044], ["O", 0.8478, 0.8347, 0.4921], ["Ca", 0.7624, 0.0017, 0.8531], ["O", 0.6071, 0.6114, 0.227], ["O", 0.7333, 0.4798, 0.3156], ["O", 0.4924, 0.3383, 0.2196], ["O", 0.9366, 0.0056, 0.8938], ["O", 0.627, 0.4085, 0.6672], ["O", 0.1569, 0.58, 0.8352], ["Ca", 0.0459, 0.031, 0.3117], ["Ca", 0.8697, 0.6293, 0.4896], ["O", 0.7461, 0.9683, 0.7639], ["O", 0.2741, 0.617, 0.6738], ["O", 0.4757, 0.4921, 0.5792], ["O", 0.8968, 0.8501, 0.6692], ["Ca", 0.9495, 0.1656, 0.7589], ["Ca", 0.4053, 0.6252, 0.2324], ["Ca", 0.8103, 0.835, 0.2272], ["O", 0.8615, 0.6234, 0.5802], ["Ca", 0.1227, 0.0477, 0.8493], ["Ca", 0.2382, 0.2397, 0.2233], ["Ca", 0.0987, 0.7436, 0.8435], ["O", 0.9608, 0.8214, 0.8439], ["Ca", 0.3094, 0.6056, 0.7633], ["O", 0.2819, 0.288, 0.6679], ["Ca", 0.729, 0.959, 0.4917], ["Ca", 0.1481, 0.7188, 0.6734], ["O", 0.7689, 0.2738, 0.3985], ["O", 0.9655, 0.5085, 0.67], ["O", 0.6548, 0.4152, 0.4869], ["O", 0.6849, 0.9463, 0.2322], ["Ca", 0.2864, 0.2809, 0.5788], ["O", 0.2407, 0.96, 0.6674], ["O", 0.0484, 0.0418, 0.4023], ["O", 0.3504, 0.0639, 0.2199], ["O", 0.9317, 0.1783, 0.4895], ["Ca", 0.285, 0.7782, 0.3161], ["O", 0.4937, 0.9875, 0.313], ["Ca", 0.6437, 0.8947, 0.3179], ["Ca", 0.4471, 0.8363, 0.671], ["O", 0.4535, 0.6775, 0.3176], ["Ca", 0.6373, 0.4051, 0.5774], ["Ca", 0.1527, 0.3802, 0.3142], ["H", 0.9932, 0.7401, 0.2055], ["H", 0.4605, 0.2461, 0.2081], ["H", 0.5573, 0.522, 0.2111], ["H", 0.2654, 0.9823, 0.2136], ["H", 0.9181, 0.9149, 0.8818], ["H", 0.9979, 0.5227, 0.858], ["H", 0.2955, 0.6188, 0.8562], ["H", 0.5683, 0.7205, 0.8657]]}, "definitions": "The barrier for holes is the channel's valence edge less the insulator's, and that for electrons is the insulator's conduction edge less the channel's. By our own rule, the glass's valence edge passes over one filled level for every 20 anions, which in oxides usually puts it 0.2 to 0.7 eV under the highest, and with nitrogen can put it further. Its conduction edge passes over up to as many empty levels that are spread over fewer than ten atoms.", "notes_on_the_results": {"caveats": ["Half or more of this design's stacks partly crystallised, so its mean barriers aren't those of a wholly amorphous insulator."]}, "run_times": ["r²SCAN and HSE06 on the channel in our DFT code, 2 runs (3 to 12 atoms): 24 to 45 s each on 16 vCPUs (AMD EPYC, Intel Xeon).", "melt, quench and vibrations of the glass with PET-MAD, 6 runs (112 atoms): 1,870 to 2,284 s each on 4 vCPUs (AMD EPYC).", "r²SCAN relaxation of the glass in our DFT code, 6 runs (112 atoms): 133 to 741 s each on 16 vCPUs (AMD EPYC).", "levels of the glass in our DFT code, once with HSE06 and twice with dielectric-dependent PBE0, 6 runs (112 atoms): 326 to 710 s each on 16 vCPUs (AMD EPYC, Intel Xeon).", "melt and quench of the film with PET-MAD, 16 runs (144 atoms): 1,936 to 2,620 s each on 4 vCPUs (AMD EPYC).", "relaxation of the sheet on the film with PET-MAD and D3, 16 runs (180 atoms): 167 to 619 s each on 4 vCPUs (AMD EPYC, Intel Xeon).", "r²SCAN+rVV10 relaxation of the stack in our DFT code, 16 runs (180 atoms): 101 to 288 s each on 16 vCPUs (AMD EPYC, Intel Xeon)."]}